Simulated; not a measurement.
{"formula": "Gd4Hf3O12", "space_group": "P-1", "property": "band gap", "method": {"name": "HSE06, without phonons or spin–orbit coupling, but for the values that name the coupling", "program": "dft"}, "notes": ["Whether the gap is direct is judged in the zone of the magnetic cell, which is twice as large as the crystal's primitive cell and folds its bands.", "That is with the moments along c, and is only an estimate, since a magnet's band edges may be other states in the two methods.", "The remaining notes are on the crystal's structure and ground state.", "r²SCAN can choose the wrong magnetic order, or give one to a crystal that really has none."], "caution": "The crystal's structure or ground state is in some doubt; see the notes after the results.", "structure": {"cell": {"a": 6.347, "b": 6.406, "c": 6.63, "alpha": 99.9, "beta": 97.92, "gamma": 99.96}, "sites": [["Gd", "2i", 0.3003, 0.1344, 0.6093], ["Gd", "2i", 0.384, 0.6996, 0.8677], ["Hf", "1a", 0, 0, 0], ["Hf", "2i", 0.1527, 0.6004, 0.334], ["O", "2i", 0.0114, 0.6813, 0.8724], ["O", "2i", 0.0797, 0.9045, 0.2949], ["O", "2i", 0.1668, 0.4303, 0.5738], ["O", "2i", 0.3116, 0.0638, 0.9412], ["O", "2i", 0.4056, 0.8079, 0.5623], ["O", "2i", 0.4117, 0.584, 0.1824]], "relaxed_in": "r²SCAN", "starting_structure": "a guess, made by putting other elements into another crystal's structure, and relaxing or resizing it with learned potentials"}, "values": {"band_gap_eV": 6.06, "gap_type": "direct", "least_direct_gap_eV": 6.06, "band_gap_with_spin_orbit_eV": 6.03}, "ground_state": {"method": "r²SCAN", "program": "dft", "energy_above_hull_meV_per_atom": 0, "band_gap_eV": 4.77, "band_gap_with_spin_orbit_eV": 4.74, "magnetic_order": "antiferromagnetic", "kind_of_order_is_decided_in_this_method": false}, "notes_on_the_results": {"notes": ["The gap with spin–orbit coupling is HSE06's, less the 0.03 eV that the coupling takes from the gap in r²SCAN on this structure.", "The remaining notes are on the crystal's structure and ground state.", "Learned potentials relaxed some other structures of this formula and put them higher, and DFT didn't calculate them, so one may still be lower.", "The magnetic order is undecided, since the lowest states are too close to rank with confidence."], "on_the_method": {"known_error": "In our tests on 19 crystals other than halides to which it gave over 6 eV, HSE06 missed the measured gap, mostly an edge of absorption, by 0.65 eV on average, and was usually too narrow."}}, "run_times": {"this_property": ["HSE06 single point with band energies (38 atoms, 12 k-points, bands at 7 k-points, spin-polarised): 2.2 min on 32 vCPUs (Intel Xeon)."]}}